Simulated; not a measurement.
{"material": "YS on AlAs(001)", "family": "metallic compounds on III–V and II–VI semiconductors", "design": {"semiconductor": "AlAs", "face": "(001)", "contact": "YS"}, "name": "YS on AlAs(001)", "semiconductor": "AlAs", "semiconductor_face": "(001)", "contact": "YS", "contact_structure": "relaxed from COD 1539528", "contact_space_group": "Fm-3m", "spin": "none, so any magnetic order is left out", "terminating_element": null, "segregated_element": null, "method": "Periodic cells of alternating semiconductor and contact, each with two interfaces and its own orientation of the contact, which takes the strain. The learned potential PET-MAD chose each cell's endings and arrangement. Our DFT code then relaxed all but the semiconductor's middle in r²SCAN (PAW, 480 eV). A barrier joins r²SCAN's Fermi level to the bulk's HSE06 band edges through the electrostatic potential in that middle, with spin–orbit coupling in the valence edge. It and the interface energy are means of the cell's two interfaces. The interface energy is against the bulk semiconductor and the strained contact, whose strain energy is the learned potential's, at the chemical potentials given, which are in the middle of any range that is left free, and against the pure element for any added atoms. That with no reservoir has each cell at the potentials that favour it least, of those that the two crystals allow. A relaxation has settled once its forces are under 0.12 eV/Å and the next step promises under 0.03 eV, or once they are under 0.35 eV/Å and two steps have gained under 0.03 eV.", "check_against_measurements": {"summary": "This method failed its comparison with measurements on such contacts. Against 47 published barriers of cleanly laid contacts on III–V crystals, nearly all pure metals and two on an antimony-covered face, it was 0.30 eV off (root mean square), and 0.19 eV too low on average. The difference between two contacts on one crystal was 0.22 eV off, which is worse than the 0.17 eV of predicting none, though the difference between two semiconductors under one metal did beat that. These compounds, the ordered alloys and interface energies are unchecked. So these values are this method's, and aren't known to be a real contact's.", "properties": {}}, "notes": ["arsenic's chemical potential is against its layers as r²SCAN relaxed them, which lie much further apart than in grey arsenic", "every interface is clean and at 0 K; the search lets the outer 3 to 4 Å of each crystal mix, which for a reactive metal can take up most or all of the contact, as that may be only 11 Å thick", "the search is short and can miss the lowest arrangement, and the barriers have no image lowering or band bending", "the k-mesh is shifted to leave out the zone's centre, so states at a band's very edge aren't sampled; a negative barrier means that the Fermi level lies in the band, and its size is rough", "VASP supplied the band edges' small steps from the k-mesh to the true extrema, and the spin–orbit shift"], "caution": "Some of these results are doubtful; see the notes after them.", "electron_barrier_eV": 1.41, "hole_barrier_eV": 0.58, "hse06_band_gap_eV": 1.99, "interface_energy_J_per_m2": 0.21, "interface_energy_with_no_reservoir_J_per_m2": 0.67, "values_are": "means over the cells", "cells_without_a_result": 0, "barrier_standard_error_eV": 0.46, "barrier_standard_error_is": "from these cells' scatter", "chemical_potentials_against_the_elements_eV": {"Al": -0.63, "As": -0.63, "Y": -2.28, "S": -2.28}, "cells": [{"contact_face": "(100)", "contact_strains_percent": [2.7, 2.7], "area_angstrom2": 64.4, "formula": "Al32As36S20Y20", "electron_barrier_eV": 1.87, "hole_barrier_eV": 0.12, "interface_energy_J_per_m2": 0.13, "k_mesh": [4, 4, 1], "largest_force_eV_per_angstrom": 0.039, "relaxation_settled": true, "thickest_mixed_layer_angstrom": 0.0, "contact_atoms": 40, "contact_atoms_over_3.6_angstrom_from_the_semiconductors": 24, "structure_from_the_learned_potential": {"lattice_angstrom": [[8.028, 0.0, 0.0], [0.0, 8.028, 0.0], [2.006, -1.994, 39.181]], "species": ["Y", "Y", "Y", "Y", "S", "S", "S", "S", "S", "S", "S", "S", "Y", "Y", "Y", "Y", "As", "As", "As", "As", "Al", "Al", "Al", "Al", "As", "As", "As", "As", "Al", "Al", "Al", "Al", "As", "As", "As", "As", "Al", "Al", "Al", "Al", "As", "As", "As", "As", "Al", "Al", "Al", "Al", "As", "As", "As", "As", "Al", "Al", "Al", "Al", "As", "As", "As", "As", "Al", "Al", "Al", "Al", "As", "As", "As", "As", "Al", "Al", "Al", "Al", "As", "As", "As", "As", "Al", "Al", "Al", "Al", "As", "As", "As", "As", "Y", "Y", "Y", "Y", "S", "S", "S", "S", "S", "S", "S", "S", "Y", "Y", "Y", "Y", "Y", "Y", "Y", "Y", "S", "S", "S", "S"], "cartesian_positions_angstrom": [[2.007, 6.002, -16.87], [2.007, 1.988, -16.87], [6.021, 6.002, -16.87], [6.021, 1.988, -16.87], [8.026, 8.01, -16.767], [8.026, 3.997, -16.767], [4.013, 3.997, -16.767], [4.013, 8.01, -16.767], [2.003, 6.002, -14.181], [2.003, 1.988, -14.181], [6.017, 6.002, -14.18], [6.017, 1.988, -14.18], [4.009, 8.018, -13.393], [4.009, 4.004, -13.393], [8.023, 4.005, -13.393], [8.023, 8.018, -13.392], [4.016, 2.001, -11.372], [4.016, 6.015, -11.372], [8.03, 2.001, -11.372], [8.03, 6.015, -11.372], [2.009, 6.021, -9.963], [2.009, 2.007, -9.963], [6.022, 2.007, -9.963], [6.022, 6.021, -9.963], [2.007, 4.013, -8.511], [2.007, 8.026, -8.512], [6.022, 8.026, -8.511], [6.022, 4.013, -8.511], [4.014, 4.014, -7.108], [4.014, 0.0, -7.109], [8.028, 4.014, -7.107], [8.028, 0.0, -7.108], [4.014, 6.021, -5.67], [4.014, 2.006, -5.67], [8.028, 6.021, -5.67], [8.028, 2.006, -5.67], [6.021, 2.007, -4.257], [6.021, 6.021, -4.257], [2.007, 2.007, -4.257], [2.007, 6.021, -4.257], [6.021, 4.014, -2.838], [6.021, 0.0, -2.838], [2.007, 4.014, -2.838], [2.007, 0.0, -2.838], [0.0, 0.0, -1.419], [0.0, 4.014, -1.419], [4.014, 0.0, -1.419], [4.014, 4.014, -1.419], [0.0, 2.007, 0.0], [0.0, 6.021, 0.0], [4.014, 2.007, 0.0], [4.014, 6.021, 0.0], [2.007, 6.021, 1.419], [2.007, 2.007, 1.419], [6.021, 6.021, 1.419], [6.021, 2.007, 1.419], [2.007, 0.0, 2.838], [2.007, 4.014, 2.838], [6.021, 0.0, 2.838], [6.021, 4.014, 2.838], [4.014, 4.014, 4.257], [4.014, 0.0, 4.257], [8.028, 4.014, 4.257], [8.028, 0.0, 4.257], [4.014, 6.02, 5.67], [4.014, 2.006, 5.671], [8.027, 6.02, 5.669], [8.027, 2.006, 5.669], [6.021, 2.007, 7.109], [2.006, 6.02, 7.108], [2.006, 2.007, 7.108], [6.021, 6.02, 7.109], [2.008, 8.026, 8.509], [2.008, 4.013, 8.51], [6.02, 8.026, 8.51], [6.02, 4.013, 8.51], [0.0, 8.025, 9.96], [4.014, 8.025, 9.962], [0.001, 4.01, 9.96], [4.014, 4.01, 9.962], [8.021, 2.003, 11.371], [4.007, 2.003, 11.372], [8.02, 6.017, 11.37], [4.006, 6.017, 11.371], [1.999, 2.011, 13.389], [6.012, 6.025, 13.389], [6.013, 2.01, 13.389], [1.998, 6.024, 13.389], [4.004, 4.012, 14.177], [8.018, 4.012, 14.177], [8.018, 8.026, 14.178], [4.004, 8.026, 14.177], [2.002, 6.017, 16.763], [2.002, 2.003, 16.763], [6.016, 2.003, 16.762], [6.015, 6.017, 16.762], [4.01, 4.009, 16.867], [8.024, 4.009, 16.867], [8.024, 8.022, 16.867], [4.01, 8.022, 16.867], [2.007, 6.014, 19.585], [2.007, 2.0, 19.585], [6.02, 6.014, 19.585], [6.02, 2.0, 19.585], [8.025, 8.022, 19.59], [8.025, 4.008, 19.59], [4.011, 8.022, 19.59], [4.011, 4.008, 19.59]]}, "structure_relaxed_in_r2scan": {"lattice_angstrom": [[8.028, 0.0, 0.0], [0.0, 8.028, 0.0], [2.004, -1.992, 39.218]], "species": ["Y", "Y", "Y", "Y", "S", "S", "S", "S", "S", "S", "S", "S", "Y", "Y", "Y", "Y", "As", "As", "As", "As", "Al", "Al", "Al", "Al", "As", "As", "As", "As", "Al", "Al", "Al", "Al", "As", "As", "As", "As", "Al", "Al", "Al", "Al", "As", "As", "As", "As", "Al", "Al", "Al", "Al", "As", "As", "As", "As", "Al", "Al", "Al", "Al", "As", "As", "As", "As", "Al", "Al", "Al", "Al", "As", "As", "As", "As", "Al", "Al", "Al", "Al", "As", "As", "As", "As", "Al", "Al", "Al", "Al", "As", "As", "As", "As", "Y", "Y", "Y", "Y", "S", "S", "S", "S", "S", "S", "S", "S", "Y", "Y", "Y", "Y", "Y", "Y", "Y", "Y", "S", "S", "S", "S"], "cartesian_positions_angstrom": [[2.005, 6.004, -16.838], [2.005, 1.99, -16.838], [6.019, 6.004, -16.839], [6.019, 1.99, -16.839], [8.026, 8.011, -16.816], [8.026, 3.997, -16.816], [4.012, 3.997, -16.816], [4.012, 8.011, -16.816], [2.006, 6.006, -14.195], [2.006, 1.993, -14.195], [6.019, 6.006, -14.195], [6.019, 1.993, -14.195], [4.013, 8.017, -13.362], [4.013, 4.004, -13.362], [8.027, 4.004, -13.363], [8.027, 8.018, -13.363], [4.013, 1.998, -11.371], [4.013, 6.012, -11.371], [8.027, 1.998, -11.371], [8.027, 6.012, -11.371], [2.006, 6.016, -9.954], [2.006, 2.002, -9.954], [6.02, 2.002, -9.954], [6.02, 6.016, -9.954], [2.007, 4.009, -8.521], [2.007, 8.023, -8.521], [6.021, 8.023, -8.521], [6.021, 4.009, -8.521], [4.014, 4.012, -7.106], [4.014, -0.002, -7.105], [8.028, 4.012, -7.106], [8.028, -0.002, -7.106], [4.014, 6.019, -5.678], [4.014, 2.005, -5.678], [8.028, 6.019, -5.678], [8.027, 2.005, -5.678], [6.021, 2.007, -4.257], [6.021, 6.021, -4.257], [2.007, 2.007, -4.257], [2.007, 6.021, -4.257], [6.021, 4.014, -2.838], [6.021, 0.0, -2.838], [2.007, 4.014, -2.838], [2.007, 0.0, -2.838], [0.0, 0.0, -1.419], [0.0, 4.014, -1.419], [4.014, 0.0, -1.419], [4.014, 4.014, -1.419], [0.0, 2.007, 0.0], [0.0, 6.021, 0.0], [4.014, 2.007, 0.0], [4.014, 6.021, 0.0], [2.007, 6.021, 1.419], [2.007, 2.007, 1.419], [6.021, 6.021, 1.419], [6.021, 2.007, 1.419], [2.007, 0.0, 2.838], [2.007, 4.014, 2.838], [6.021, 0.0, 2.838], [6.021, 4.014, 2.838], [4.014, 4.014, 4.257], [4.014, 0.0, 4.257], [8.028, 4.014, 4.257], [8.028, 0.0, 4.257], [4.013, 6.02, 5.677], [4.013, 2.007, 5.677], [8.028, 6.02, 5.678], [8.028, 2.007, 5.678], [6.02, 2.007, 7.105], [2.007, 6.02, 7.105], [2.007, 2.007, 7.105], [6.02, 6.02, 7.105], [2.006, 8.027, 8.52], [2.006, 4.013, 8.52], [6.02, 8.027, 8.52], [6.021, 4.013, 8.52], [-0.001, 8.028, 9.954], [4.013, 8.028, 9.953], [-0.001, 4.014, 9.953], [4.013, 4.014, 9.953], [8.024, 2.007, 11.369], [4.01, 2.007, 11.369], [8.024, 6.021, 11.37], [4.01, 6.021, 11.369], [2.003, 2.005, 13.362], [6.017, 6.019, 13.362], [6.017, 2.005, 13.362], [2.003, 6.019, 13.362], [4.01, 4.012, 14.191], [8.024, 4.012, 14.19], [8.024, 8.026, 14.19], [4.01, 8.026, 14.191], [2.003, 6.019, 16.809], [2.003, 2.005, 16.808], [6.017, 2.005, 16.809], [6.017, 6.019, 16.809], [4.01, 4.012, 16.834], [8.024, 4.012, 16.833], [8.024, 8.026, 16.833], [4.01, 8.025, 16.834], [2.003, 6.018, 19.605], [2.003, 2.005, 19.605], [6.017, 6.018, 19.605], [6.017, 2.005, 19.605], [8.024, 8.025, 19.606], [8.024, 4.012, 19.606], [4.01, 8.025, 19.606], [4.01, 4.012, 19.606]]}}, {"contact_face": "(100)", "contact_strains_percent": [2.7, 2.7], "area_angstrom2": 80.6, "formula": "Al40As46S24Y25", "electron_barrier_eV": 0.95, "hole_barrier_eV": 1.04, "interface_energy_J_per_m2": 0.29, "k_mesh": [4, 4, 1], "largest_force_eV_per_angstrom": 0.082, "relaxation_settled": true, "thickest_mixed_layer_angstrom": 1.7, "contact_atoms": 49, "contact_atoms_over_3.6_angstrom_from_the_semiconductors": 31, "structure_from_the_learned_potential": {"lattice_angstrom": [[4.014, 8.028, 0.0], [-8.028, 4.014, 0.0], [4.853, 1.426, 39.666]], "species": ["S", "S", "S", "S", "S", "Y", "Y", "Y", "Y", "Y", "S", "S", "Y", "S", "S", "S", "Y", "Y", "Y", "Y", "As", "As", "As", "As", "As", "Al", "Al", "Al", "Al", "Al", "As", "As", "As", "As", "As", "Al", "Al", "Al", "Al", "Al", "As", "As", "As", "As", "As", "Al", "Al", "Al", "Al", "Al", "As", "As", "As", "As", "As", "Al", "Al", "Al", "Al", "Al", "As", "As", "As", "As", "As", "Al", "Al", "Al", "Al", "Al", "As", "As", "As", "As", "As", "Al", "Al", "Al", "Al", "Al", "As", "As", "As", "As", "As", "Al", "Al", "Al", "Al", "Al", "As", "As", "As", "As", "As", "Al", "Al", "Al", "Al", "Al", "As", "As", "As", "As", "As", "Y", "Y", "Y", "Y", "As", "Y", "S", "S", "S", "S", "Y", "S", "Y", "S", "Y", "Y", "S", "S", "Y", "S", "Y", "Y", "Y", "Y", "Y", "S", "S", "S", "S", "S"], "cartesian_positions_angstrom": [[-1.857, 10.676, -17.084], [-0.227, 1.83, -17.147], [-2.632, 5.074, -17.14], [0.514, 7.489, -17.055], [-5.047, 8.25, -17.014], [-3.071, 2.284, -17.106], [-5.416, 5.428, -17.094], [3.342, 7.024, -17.033], [0.152, 4.678, -17.031], [-2.254, 7.879, -17.017], [-2.78, 2.417, -14.462], [-5.543, 5.428, -14.423], [-0.175, 1.769, -14.382], [3.005, 7.171, -14.388], [-2.215, 7.908, -14.376], [0.334, 4.471, -14.382], [0.358, 7.908, -13.534], [-4.734, 8.16, -13.467], [-1.873, 4.172, -12.413], [-5.978, 3.936, -12.161], [-0.03, 1.998, -11.492], [-4.006, 6.067, -11.459], [0.005, 9.993, -11.444], [-3.913, 9.947, -11.38], [-0.056, 6.101, -11.358], [2.041, 6.048, -10.042], [-2.025, 1.893, -9.964], [-6.016, 6.167, -9.954], [-2.023, 6.166, -9.893], [-1.983, 9.831, -9.887], [-6.027, 4.011, -8.644], [-2.007, 4.007, -8.62], [2.001, 4.093, -8.507], [2.009, 7.98, -8.504], [-2.005, 8.003, -8.332], [-4.019, 4.015, -7.182], [-8.001, 4.023, -7.14], [-0.033, 4.008, -7.13], [-4.066, 8.032, -7.028], [0.052, 8.017, -7.024], [0.003, 10.065, -5.689], [-4.021, 5.988, -5.687], [-4.015, 10.065, -5.673], [0.002, 2.006, -5.699], [0.002, 5.988, -5.666], [2.007, 6.021, -4.257], [-2.007, 2.007, -4.257], [-2.007, 6.021, -4.257], [-2.007, 10.034, -4.257], [-6.021, 6.021, -4.257], [2.007, 8.028, -2.838], [-2.007, 4.014, -2.838], [-2.007, 8.028, -2.838], [-6.021, 4.014, -2.838], [2.007, 4.014, -2.838], [-4.014, 8.028, -1.419], [4.014, 8.028, -1.419], [0.0, 4.014, -1.419], [0.0, 8.028, -1.419], [-4.014, 4.014, -1.419], [-4.014, 10.034, 0.0], [0.0, 2.007, 0.0], [0.0, 6.021, 0.0], [-4.014, 2.007, 0.0], [-4.014, 6.021, 0.0], [-2.007, 6.021, 1.419], [-2.007, 10.034, 1.419], [-6.021, 6.021, 1.419], [2.007, 6.021, 1.419], [-2.007, 2.007, 1.419], [-2.007, 8.028, 2.838], [-6.021, 4.014, 2.838], [2.007, 4.014, 2.838], [2.007, 8.028, 2.838], [-2.007, 4.014, 2.838], [0.0, 4.014, 4.257], [0.0, 8.028, 4.257], [-4.014, 4.014, 4.257], [-4.014, 8.028, 4.257], [0.0, 0.0, 4.257], [-0.03, 6.021, 5.696], [-4.037, 2.019, 5.69], [-3.978, 6.001, 5.688], [-3.981, 10.036, 5.681], [-0.015, 2.009, 5.662], [-6.021, 5.926, 7.033], [2.015, 6.037, 7.045], [-2.018, 2.093, 7.08], [-2.004, 10.0, 7.158], [-2.007, 6.06, 7.185], [-5.913, 7.958, 8.344], [1.947, 8.088, 8.405], [-6.112, 3.982, 8.572], [-1.992, 4.049, 8.627], [-2.016, 8.045, 8.687], [0.231, 3.944, 9.813], [3.821, 8.049, 9.932], [-4.112, 4.031, 9.989], [0.092, 8.086, 10.003], [-4.116, 7.933, 10.016], [0.608, 5.968, 11.269], [-4.893, 9.991, 11.287], [0.094, 2.018, 11.315], [-4.014, 2.073, 11.462], [-3.911, 5.97, 11.561], [-1.896, 3.705, 12.392], [-6.333, 5.06, 13.404], [2.082, 6.42, 13.882], [-3.376, 7.317, 14.052], [-3.037, 10.224, 14.205], [-0.295, 9.687, 14.244], [-1.564, 1.215, 14.331], [-6.097, 7.633, 14.358], [-0.675, 6.982, 14.407], [-3.734, 4.414, 14.466], [-1.409, 1.289, 17.028], [2.162, 6.483, 16.938], [-3.053, 10.126, 17.046], [-3.426, 7.286, 16.96], [1.77, 3.656, 17.068], [-0.63, 6.852, 17.108], [-6.639, 4.895, 17.023], [-0.221, 9.706, 17.075], [-3.807, 4.483, 17.159], [-1.015, 4.06, 17.042], [-3.415, 7.28, 19.756], [2.185, 6.469, 19.747], [-0.221, 9.707, 19.842], [-6.622, 4.889, 19.812], [-1.011, 4.1, 19.809], [-3.027, 10.105, 19.833], [-1.42, 1.269, 19.822], [-3.828, 4.478, 19.879], [1.798, 3.673, 19.81], [-0.608, 6.899, 19.833]]}, "structure_relaxed_in_r2scan": {"lattice_angstrom": [[4.014, 8.028, 0.0], [-8.028, 4.014, 0.0], [4.84, 1.422, 39.678]], "species": ["S", "S", "S", "S", "S", "Y", "Y", "Y", "Y", "Y", "S", "S", "Y", "S", "S", "S", "Y", "Y", "Y", "Y", "As", "As", "As", "As", "As", "Al", "Al", "Al", "Al", "Al", "As", "As", "As", "As", "As", "Al", "Al", "Al", "Al", "Al", "As", "As", "As", "As", "As", "Al", "Al", "Al", "Al", "Al", "As", "As", "As", "As", "As", "Al", "Al", "Al", "Al", "Al", "As", "As", "As", "As", "As", "Al", "Al", "Al", "Al", "Al", "As", "As", "As", "As", "As", "Al", "Al", "Al", "Al", "Al", "As", "As", "As", "As", "As", "Al", "Al", "Al", "Al", "Al", "As", "As", "As", "As", "As", "Al", "Al", "Al", "Al", "Al", "As", "As", "As", "As", "As", "Y", "Y", "Y", "Y", "As", "Y", "S", "S", "S", "S", "Y", "S", "Y", "S", "Y", "Y", "S", "S", "Y", "S", "Y", "Y", "Y", "Y", "Y", "S", "S", "S", "S", "S"], "cartesian_positions_angstrom": [[-1.857, 10.682, -17.093], [-0.228, 1.841, -17.147], [-2.632, 5.076, -17.14], [0.54, 7.49, -17.072], [-5.058, 8.252, -17.051], [-3.072, 2.298, -17.098], [-5.41, 5.426, -17.087], [3.345, 7.026, -17.024], [0.149, 4.694, -17.026], [-2.245, 7.876, -17.025], [-2.797, 2.418, -14.444], [-5.55, 5.458, -14.423], [-0.186, 1.793, -14.377], [3.017, 7.183, -14.383], [-2.212, 7.896, -14.369], [0.328, 4.497, -14.381], [0.346, 7.908, -13.506], [-4.717, 8.149, -13.439], [-1.861, 4.205, -12.43], [-5.991, 3.917, -12.201], [-0.023, 1.991, -11.479], [-4.011, 6.056, -11.43], [-0.001, 10.0, -11.412], [-3.917, 9.946, -11.353], [-0.048, 6.109, -11.324], [2.047, 6.043, -10.012], [-2.018, 1.897, -9.963], [-6.015, 6.155, -9.947], [-2.03, 6.158, -9.87], [-1.987, 9.835, -9.863], [-6.03, 4.013, -8.631], [-2.007, 4.001, -8.61], [2.0, 4.08, -8.503], [2.013, 7.988, -8.499], [-2.004, 8.001, -8.321], [-4.019, 4.011, -7.182], [-8.003, 4.02, -7.136], [-0.029, 4.008, -7.13], [-4.065, 8.031, -7.031], [0.054, 8.013, -7.029], [0.003, 10.063, -5.685], [-4.022, 5.986, -5.683], [-4.015, 10.063, -5.667], [0.002, 2.006, -5.693], [0.003, 5.989, -5.66], [2.007, 6.021, -4.257], [-2.007, 2.007, -4.257], [-2.007, 6.021, -4.257], [-2.007, 10.034, -4.257], [-6.021, 6.021, -4.257], [2.007, 8.028, -2.838], [-2.007, 4.014, -2.838], [-2.007, 8.028, -2.838], [-6.021, 4.014, -2.838], [2.007, 4.014, -2.838], [-4.014, 8.028, -1.419], [4.014, 8.028, -1.419], [0.0, 4.014, -1.419], [0.0, 8.028, -1.419], [-4.014, 4.014, -1.419], [-4.014, 10.034, 0.0], [0.0, 2.007, 0.0], [0.0, 6.021, 0.0], [-4.014, 2.007, 0.0], [-4.014, 6.021, 0.0], [-2.007, 6.021, 1.419], [-2.007, 10.034, 1.419], [-6.021, 6.021, 1.419], [2.007, 6.021, 1.419], [-2.007, 2.007, 1.419], [-2.007, 8.028, 2.838], [-6.021, 4.014, 2.838], [2.007, 4.014, 2.838], [2.007, 8.028, 2.838], [-2.007, 4.014, 2.838], [0.0, 4.014, 4.257], [0.0, 8.028, 4.257], [-4.014, 4.014, 4.257], [-4.014, 8.028, 4.257], [0.0, 0.0, 4.257], [-0.026, 6.023, 5.691], [-4.034, 2.019, 5.685], [-3.977, 6.004, 5.685], [-3.98, 10.037, 5.677], [-0.014, 2.01, 5.662], [-6.021, 5.93, 7.04], [2.018, 6.038, 7.046], [-2.018, 2.092, 7.085], [-2.0, 10.004, 7.159], [-2.003, 6.058, 7.184], [-5.911, 7.965, 8.34], [1.944, 8.088, 8.403], [-6.091, 3.982, 8.57], [-1.996, 4.053, 8.618], [-2.009, 8.046, 8.674], [0.217, 3.957, 9.798], [3.839, 8.041, 9.909], [-4.097, 4.043, 10.006], [0.094, 8.087, 10.007], [-4.107, 7.926, 10.01], [0.636, 5.972, 11.254], [-4.873, 10.003, 11.264], [0.124, 2.011, 11.268], [-4.006, 2.074, 11.445], [-3.932, 5.983, 11.549], [-1.846, 3.596, 12.479], [-6.385, 5.058, 13.43], [2.083, 6.413, 13.871], [-3.392, 7.269, 14.063], [-3.051, 10.197, 14.202], [-0.31, 9.684, 14.253], [-1.539, 1.247, 14.304], [-6.118, 7.644, 14.339], [-0.672, 6.983, 14.39], [-3.787, 4.411, 14.44], [-1.416, 1.296, 17.032], [2.162, 6.495, 16.933], [-3.053, 10.15, 17.034], [-3.44, 7.295, 16.974], [1.748, 3.67, 17.046], [-0.633, 6.857, 17.082], [-6.636, 4.899, 16.993], [-0.233, 9.692, 17.056], [-3.817, 4.466, 17.131], [-1.026, 4.074, 17.039], [-3.428, 7.27, 19.782], [2.186, 6.482, 19.77], [-0.199, 9.699, 19.82], [-6.655, 4.909, 19.802], [-1.028, 4.075, 19.811], [-3.025, 10.104, 19.837], [-1.421, 1.267, 19.831], [-3.844, 4.475, 19.878], [1.786, 3.681, 19.811], [-0.616, 6.885, 19.834]]}}], "notes_on_the_results": {"notes": ["in cells 1 and 2 the two interfaces together are rich in the semiconductor's anions, as the search could choose among a face's endings and add atoms; a real contact with fewer to draw on could have another barrier", "at hole barriers under 0.13 eV the Fermi level is inside r²SCAN's own valence band, whose holes may hold the barrier up", "in 1 of its 2 cells the two crystals have mixed, so the interface isn't abrupt: the barrier there is that of the mixed layer found, and not of the contact's own crystal and face, and the interface energy includes the heat of that reaction, as far as this thin cell and short search let it go", "the search could add or remove atoms at the chemical potentials given, as if from a reservoir, and the interface energy includes what that gained; had the two crystals been their only source, with pure elements left over, the same cells would give 0.67 J/m², or less if those elements reacted in turn"]}, "run_times": ["structure search with the learned potential PET-MAD, 3 runs (108 to 135 atoms): 364 to 626 s each on 16 vCPUs (AMD EPYC).", "r²SCAN relaxation in our DFT code, 2 runs (108 to 135 atoms): 81 to 91 s each on 16 vCPUs (AMD EPYC).", "r²SCAN single point in our DFT code (108 atoms): 496 s on 16 vCPUs (Intel Xeon).", "r²SCAN single point in our DFT code (135 atoms): 187 s on 16 vCPUs (Intel Xeon)."]}